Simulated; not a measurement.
{"property": "capture of carriers at a defect's level", "host": "monoclinic HfO₂", "formula": "HfO2", "space_group": "P2_1/c", "defect": "S on a site of O next to Si on a site of Hf", "symbol": "S_O–Si_Hf", "level": "(+1/0)", "lies_on": "site 1 of O's 2 kinds (4 Hf at a mean 2.20 Å in the crystal)", "series": ["Capture at the levels of S_O–Si_Hf in monoclinic HfO₂", "Capture at the (+1/0) level of S_O in monoclinic HfO₂, alone and with a neighbouring defect", "Capture at the (+1/0) level of Si_Hf in monoclinic HfO₂, alone and with a neighbouring defect"], "method": "Every value is calculated by DFT, and not measured, in our plane-wave PAW DFT code. Each is under its method's name: the screened hybrid HSE06; DD-r²SCAN, which is r²SCAN with a share of 1/ε∞ = 0.22 of unscreened exact exchange; the middle-range hybrid HISS; or plain r²SCAN, whose gap is too narrow. The cell has 144 sites, on r²SCAN's lattice, with one mean-value k-point and smooth cutoffs centred on 510 eV (HSE06 and HISS) and 540 eV (DD-r²SCAN and r²SCAN). Each charge's start came from a search of many sites, shapes and spins in r²SCAN and HSE06, on an earlier build. HSE06 relaxed those starts. To find two states that a downhill path joins, one charge's structure is then given the other charge and relaxed. Each method relaxed both states at those spins, and followed each along the line through the minima, with closed shells kept unpolarised. Lower electronic states were searched for at both minima's structures, and not at the other points. The points take a looser SCF tolerance than the default, which moved a test's energy by under 0.2 meV. Where the carrier leaves its orbital on the defect, the difference of the two curves is extended as a straight line. Levels have Kumagai and Oba's correction (Phys. Rev. B 89, 195205), and count from that method's own band edges. The ions beyond the cell are added, as a second vibration that a point charge displaces, to the relaxation energies, Huang–Rhys factors, light, barriers and cross-sections. Cross-sections follow Alkauskas, Yan and Van de Walle (Phys. Rev. B 90, 075202), on each method's anharmonic curves. All take HSE06's electron–phonon coupling with the bands within 26 meV of the edge, uncorrected for the cell's charge, and a point charge's Sommerfeld factor at HSE06's harmonic mean mass. That analysis is by our own code. There is no spin–orbit coupling, dispersion term, vibrational entropy or narrowing of the gap by vibrations.", "lab_check": {"result": "This kind missed most of the marks that were set before it was compared with measurements. Only its levels passed. The figures are HSE06's, mostly for Si, Ge and GaN, and no gate oxide or silicon nitride was checked.", "levels": "Passed in HSE06 and DD-r²SCAN, and missed in the other two. 55 of 57 were found, and missed by 0.13 eV on average (10% of the gap), and by up to 0.67. DD-r²SCAN's missed by 0.13, HISS's by 0.18 and r²SCAN's by 0.28. Differences within a host missed by 0.14 eV, which is 90% of their mean size, though those over 0.2 eV had the right sign in 93% of pairs. The only three in oxides (Ga₂O₃ and ZnO) were all about 0.4 eV too shallow (34 to 71% of their depth). HSE06's gaps of GaN and AlN are 8% too narrow, and the other hybrids' 5 to 16% too wide. Oxides' gaps may be further off.", "relaxation_energies": "Missed. 20 were too large by 0.17 eV on average (53% of the measured mean), as an offset and not a factor, and the other hybrids' were larger still. In GaN about 0.07 eV of that comes from how the measured ones are defined. Changes within a host were good to 28%, and those over 0.1 eV had the right sign in 96% of pairs. Ten phonon energies were 37% too low, largely as they leave out the ions beyond the cell.", "light": "Missed. All 16 energies were too low, by 0.45 eV on average (17%; DD-r²SCAN's missed by 12% and HISS's by 11%) and by up to 1.3 in ZnO, though changes over 0.2 eV within a host all had the right sign. Ten widths in GaN were within 11% on average, but their order was unreliable.", "cross_sections": "Missed badly. 30 of 44 got a value. The 16 that release under three times their relaxation energy were off by a median factor of 10, and by up to 10⁵. The other 14 were off by a median factor of about 6,000, and by up to 10¹⁰ or more, nearly all too low, as were all 7 at attractive centres.", "barriers": "Missed. The cross-sections' own had a value for only 11, which missed by 0.02 eV on average, or as much as their size. Of the 16 classical barriers on the curves, 8 were under 0.1 eV, and the rest were 0.12 to 2.3 eV. So a high barrier or a small cross-section here doesn't show that the real capture is slow."}, "known_error": "A random sample, of 69 levels of 25 defects, was repeated in HSE06 in a cell about twice as large, at one k-point. In gaps over 2 eV the levels moved by 0.3% of the gap on average, the relaxation energies by 1.5% of their mean and the barriers by 5% of theirs. In narrower gaps those were 1.3%, 7% and 27%, the last mostly in a few cases. Cross-sections typically moved under twofold, but at worst by over 10⁵ (in Ge). By the later, fuller set of those repeats, about one in nine distances between the minima, and one in seven Huang–Rhys factors, moved by 10% or more. Searching 26 crossings in all coordinates changed their barriers by about 20% of their mean, and lowered 5 by over 0.1 eV. In a small cell, VASP's HSE06 repeated 172 sums of the two relaxation energies to 0.3% of their mean in the wider gaps, and to 0.5% in the narrower. In one more it ended in another electronic state, and was 55% higher. A barrier that rests on an extended curve is rough. Searching 61 defects again, with three times the random moves, found a lower state at 7 of their 183 stable charges (4%).", "definitions": "Q is the mass-weighted distance along the straight line from the higher charge's minimum (x = 0) to the lower's (x = 1). A charge's relaxation energy is its energy at the other's structure above its own minimum. Its phonon energy is from the cell's curvature along Q about that minimum, and its Huang–Rhys factor counts the phonons in its relaxation. A barrier on the curves is the least classical energy at which the two states meet, with the carrier at its band's edge. Tunnelling or a crossing off the line can make a real activation energy far lower, and a repulsive centre's field adds to it. Marcus's is (released − λ)²/4λ, for the mean relaxation energy λ, where the two are within twofold. A capture is inverted if it releases more than the final charge's relaxation energy. Light's energies are vertical ones, between the level and that band's edge. They're given where they lie in the gap and both charges keep the carrier on the defect, and don't show that it glows. A width is at half height, for a Gaussian. It takes one vibration along the line for all those in the cell, and so is narrower than they would give wherever soft and stiff ones both take part. A cross-section is for direct capture by many phonons alone, into one final structure, and is the coefficient over √(3kT/m), with the density-of-states mass. It leaves out capture through excited or hydrogen-like states, other vibrations, Auger capture and light, so a real one can be far larger. The carrier is taken to be in its band, though many oxides trap holes by themselves. A host's atom between the sites, with an empty site beside it, has sometimes just swung aside by about 1 Å, with its bonds whole. A small v is a vacancy.", "notes_with_values_in_HSE06_unless_they_name_another_method": ["In this host HSE06 traps a hole with no defect, about 0.11 eV from its band's edge. So a defect binds one only by as much as its level is deeper than that.", "Some of these results are doubtful; see the notes after them."], "band_gap_eV": {"HSE06": 5.72, "DD-r²SCAN": 6.58, "HISS": 6.58, "r²SCAN": 4.59}, "level_above_valence_band_eV": {"HSE06": 1.39, "DD-r²SCAN": 1.8, "HISS": 1.84, "r²SCAN": 0.74}, "distance_between_the_minima_u½Å": {"HSE06": 2.72, "DD-r²SCAN": 2.76, "HISS": 2.77, "r²SCAN": 2.52}, "longest_move_of_an_atom_Å": {"HSE06": 0.23, "DD-r²SCAN": 0.23, "HISS": 0.24, "r²SCAN": 0.2}, "part_of_each_relaxation_energy_from_ions_beyond_the_cell_eV": 0.28, "states": [{"charge": 1, "net_spin_μB": 1, "structure_in_HSE06": "One S lies 0.61 Å from a 4-fold site of O, with 1 Si at 2.18 Å, 8 O at 2.35 to 3.04 Å and 3 Hf at 2.56 to 2.76 Å. One Si lies 0.66 Å from a 7-fold site of Hf, with 4 O at 1.66 to 1.82 Å and 1 S at 2.18 Å. Those two atoms are 2.18 Å apart. Only an atom's twelve nearest neighbours are counted, and others may be as near as the last.", "relaxation_energy_eV": {"HSE06": 1.04, "DD-r²SCAN": 1.09, "HISS": 1.17, "r²SCAN": 0.84}, "phonon_energy_meV": {"HSE06": 31, "DD-r²SCAN": 31, "HISS": 33, "r²SCAN": 29}, "Huang_Rhys_factor": {"HSE06": 28.0, "DD-r²SCAN": 29.0, "HISS": 30.0, "r²SCAN": 23.0}}, {"charge": 0, "net_spin_μB": 0, "structure_in_HSE06": "One S lies 0.48 Å from a 4-fold site of O, with 1 Si at 2.20 Å, 3 Hf at 2.50 to 2.61 Å and 8 O at 2.65 to 3.03 Å. One Si lies 0.58 Å from a 7-fold site of Hf, with 4 O at 1.66 to 1.84 Å and 1 S at 2.20 Å. Those two atoms are 2.20 Å apart. Only an atom's twelve nearest neighbours are counted, and others may be as near as the last.", "relaxation_energy_eV": {"HSE06": 1.35, "DD-r²SCAN": 1.41, "HISS": 1.49, "r²SCAN": 1.16}, "phonon_energy_meV": {"HSE06": 34, "DD-r²SCAN": 34, "HISS": 35, "r²SCAN": 34}, "Huang_Rhys_factor": {"HSE06": 35.0, "DD-r²SCAN": 36.0, "HISS": 37.0, "r²SCAN": 29.0}}], "electron_capture": {"reaction": "S_O–Si_Hf(+1) + e⁻ → S_O–Si_Hf(0)", "centre": "attractive", "energy_released_eV": {"HSE06": 4.33, "DD-r²SCAN": 4.78, "HISS": 4.73, "r²SCAN": 3.84}, "Marcus's_barrier_eV": {"HSE06": 2.07, "DD-r²SCAN": 2.49, "HISS": 2.18, "r²SCAN": 2.03}, "emitted_light_eV": {"HSE06": 2.99, "DD-r²SCAN": 3.37, "HISS": 3.25, "r²SCAN": 2.69}, "its_width_at_0_K_eV": {"HSE06": 0.61, "DD-r²SCAN": 0.62, "HISS": 0.64, "r²SCAN": 0.57}, "absorbed_light_that_frees_the_carrier_eV": {"HSE06": 5.37, "DD-r²SCAN": 5.87, "HISS": 5.9}, "doubts_on_the_cross_section": "In HSE06 the capture releases over three times its relaxation energy, where one vibration gives far too little, and other routes usually take over. An attractive centre often captures much faster through its hydrogen-like states.", "direct_multiphonon_cross_section_at_300_K_cm²": {"HSE06": "under 1e-24", "DD-r²SCAN": "under 1e-24", "HISS": "under 1e-24", "r²SCAN": "under 1e-24"}, "in_HSE06": {"coupling_eV_per_u½Å": 0.0099, "coupling_taken_at": "S_O–Si_Hf(0)", "Sommerfeld_factor_at_300_K": 10.0}}, "hole_capture": {"reaction": "S_O–Si_Hf(0) + h⁺ → S_O–Si_Hf(+1)", "centre": "neutral", "energy_released_eV": {"HSE06": 1.39, "DD-r²SCAN": 1.8, "HISS": 1.84, "r²SCAN": 0.74}, "barrier_on_the_curves_eV": {"HSE06": 0.04, "r²SCAN": 0.0}, "Marcus's_barrier_eV": {"HSE06": 0.01, "DD-r²SCAN": 0.06, "HISS": 0.05, "r²SCAN": 0.02}, "emitted_light_eV": {"HSE06": 0.35, "DD-r²SCAN": 0.71, "HISS": 0.67}, "its_width_at_0_K_eV": {"DD-r²SCAN": 0.48, "HISS": 0.5}, "absorbed_light_that_frees_the_carrier_eV": {"HSE06": 2.73, "DD-r²SCAN": 3.21, "HISS": 3.33, "r²SCAN": 1.9}, "doubts_on_the_cross_section": "With the coupling at S_O–Si_Hf(0) instead, HSE06 gives 3.9e-17 cm².", "direct_multiphonon_cross_section_at_300_K_cm²": {"HSE06": 5.8e-16, "DD-r²SCAN": 3.3e-17, "HISS": 6.1e-17, "r²SCAN": 1.2e-15}, "its_range_among_the_hybrids_in_decades": 1.2, "in_HSE06": {"coupling_eV_per_u½Å": 0.0069, "coupling_taken_at": "S_O–Si_Hf(+1)", "Sommerfeld_factor_at_300_K": 1.0, "coefficient_at_300_K_cm³_per_s": 3.8e-09, "cross_section_cm²": {"150 K": 6.7e-16, "450 K": 5.5e-16}, "its_activation_energy_near_300_K_eV": 0.0}}, "agreement_between_methods": {"the_level_lies": {"in the gap's lower half": "HSE06, DD-r²SCAN, HISS and r²SCAN"}, "the_lower_barrier_on_the_curves_is": {"the hole's": "HSE06, DD-r²SCAN, HISS and r²SCAN"}, "the_electron's_capture_is": {"inverted": "HSE06, DD-r²SCAN, HISS and r²SCAN"}, "the_hole's_capture_is": {"inverted": "HSE06, DD-r²SCAN and HISS", "not inverted": "r²SCAN"}, "range_of_λ_among_the_hybrids_as_percent_of_its_mean": 11}, "atoms_in_HSE06": {"orbital_that_takes_the_carrier": "By Löwdin's projections at x = 0.5 and one k-point, which can make like atoms differ, it has 43% on S1 (mostly p) and 28% on O5 (mostly p), and 2% on the half of the atoms that is furthest from the defect.", "bonds_and_near_distances_that_change_most_Å_from_+1_to_0": ["S1–O5 2.35 → 2.71", "Hf3–S1 2.757 → 2.612", "Hf5–O5 2.191 → 2.068", "Hf4–O5 2.137 → 2.031", "Hf2–S1 2.612 → 2.518", "Hf1–S1 2.564 → 2.504", "Hf1–O7 2.059 → 2.118"], "columns": "atom | place at x = 0, in Å from the defect's middle | move to x = 1, in Å | moments at x = 0 and 1, in μB | Bader charges likewise", "nearest_atoms": ["S1 | -0.44 -0.64 -0.77 | 0.00 -0.15 -0.02 | 0.43 0.00 | -0.91 -1.26", "Si1 | 0.44 0.64 0.77 | -0.03 -0.07 -0.06 | 0.01 0.00 | 3.24 3.22", "O1 | 1.10 1.81 -0.21 | -0.01 -0.04 -0.02 | 0.00 0.00 | -1.54 -1.54", "O2 | 0.88 1.03 2.33 | -0.02 -0.04 -0.05 | 0.00 0.00 | -1.51 -1.51", "O3 | 1.68 -0.60 0.77 | 0.04 -0.02 -0.01 | 0.01 0.00 | -1.50 -1.50", "O4 | -1.17 1.34 1.24 | -0.02 -0.03 -0.04 | 0.00 0.00 | -1.51 -1.51", "O5 | -1.29 1.44 -1.45 | -0.04 0.21 -0.09 | 0.34 0.00 | -1.18 -1.35", "Hf1 | -1.90 -0.07 -2.80 | 0.05 0.05 0.09 | 0.04 0.00 | 2.71 2.71", "Hf2 | -2.28 -2.30 0.06 | 0.01 0.01 0.00 | 0.02 0.00 | 2.73 2.71", "Hf3 | 0.49 -2.75 -2.27 | -0.01 0.00 0.02 | 0.03 0.00 | 2.72 2.71", "Hf4 | 0.42 2.45 -2.23 | -0.03 0.00 -0.01 | 0.01 0.00 | 2.79 2.77", "Hf5 | -2.19 2.86 -0.04 | 0.02 0.00 -0.04 | 0.01 0.00 | 2.78 2.78", "O8 | -2.97 3.56 -1.90 | -0.08 0.11 0.03 | 0.02 0.00 | -1.35 -1.35"]}, "curves_in_HSE06": {"columns": "x | Q in u½Å | the cell's energy in eV above its own minimum, of S_O–Si_Hf(+1) | of S_O–Si_Hf(0). Brackets mark a point that the curve leaves out, as one charge's electrons are changing their state there or before it, and a dash one that wasn't obtained.", "points": ["-1.66 | -4.53 | 2.582 | (7.118)", "-1.23 | -3.35 | 1.404 | 5.303", "-0.82 | -2.24 | 0.612 | 3.581", "-0.42 | -1.13 | 0.151 | 2.151", "0.00 | 0.00 | 0.000 | 1.062", "0.25 | 0.68 | 0.051 | 0.592", "0.75 | 2.04 | 0.438 | 0.065", "1.00 | 2.72 | 0.754 | 0.000", "1.37 | 3.72 | 1.334 | 0.137", "1.77 | 4.82 | (1.983) | 0.595", "2.19 | 5.95 | – | 1.395", "2.63 | 7.16 | – | 2.594"]}, "host_crystal": {"primitive_cell_Å": ["5.1136 0.0000 -0.0068", "0.0000 5.1816 0.0000", "-0.8647 0.0000 5.2237"], "supercell_matrix": [[-1, 2, -1], [1, 2, 1], [2, -1, -1]], "nearest_image_Å": 12.4, "means_over_directions_in_r²SCAN": {"optical_permittivity": 4.55, "static_permittivity": 17.6, "mean_longitudinal_optical_phonon_meV": 83}, "masses_of_one_band_and_valley_in_HSE06": {"electron": {"density_of_states": 1.6, "harmonic_mean": 1.3}, "hole": {"density_of_states": 3.1, "harmonic_mean": 2.7}}}, "notes_on_the_results": {"notes_with_values_in_HSE06_unless_they_name_another_method": ["S_O–Si_Hf(+1) is never the lowest charge (a negative U), by at least 0.76 eV: +4 and 0 are equal at 2.14 eV from the valence band's edge, though their lowest states and its own aren't all on one kind of site."]}, "run_times": ["HSE06 relaxation and search for lower electronic states in our DFT code, 3 runs (144 atoms): 32 to 49 s each on one H100.", "HSE06 in our DFT code: both charges' relaxations, the points of both curves, and the searches for lower electronic states (144 atoms): 239 s on one H100.", "HSE06 relaxation of the perfect supercell, and band edges in the primitive cell, in our DFT code (144 atoms): 19 s on one H200.", "HSE06 electron–phonon couplings with the band edges in our DFT code (144 atoms): 176 s on one H100.", "DD-r²SCAN in our DFT code: both charges' relaxations, the points of both curves, and the searches for lower electronic states (144 atoms): 309 s on one H100.", "DD-r²SCAN relaxation of the perfect supercell, and band edges in the primitive cell, in our DFT code (144 atoms): 17 s on one H200.", "HISS in our DFT code: both charges' relaxations, the points of both curves, and the searches for lower electronic states (144 atoms): 291 s on one H100.", "HISS relaxation of the perfect supercell, and band edges in the primitive cell, in our DFT code (144 atoms): 49 s on one H200.", "r²SCAN in our DFT code: both charges' relaxations, the points of both curves, and the searches for lower electronic states (144 atoms): 1,161 s on 32 vCPUs (AMD EPYC 9755).", "r²SCAN relaxation of the perfect supercell, and band edges in the primitive cell, in our DFT code (144 atoms): 20 s on 32 vCPUs (AMD EPYC)."]}